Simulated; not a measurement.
{"formula": "Zr2Pd9In", "space_group": "I4mm", "property": "relaxed structure and formation energy", "method": {"name": "r²SCAN", "program": "dft", "known_error": "On alloys and other crystals with few anions or none in our tests, it missed measured formation enthalpies by 0.05 eV per atom and volumes by 1.5% on average. Its competing phases and elements may have used any of our builds. Put on one zero, their energies agreed within 0.13 meV per atom in nine of ten, but about one magnetic run in fifty ended in another state."}, "notes": ["A learned potential took the relaxation's first steps, and DFT finished it. No distortion of lower symmetry was looked for, except any that an order of spins or orbitals brings, so the crystal may be unstable against one.", "The hull is built from a list of measured and predicted phases of these elements, in the same method. Most of those were relaxed by a learned potential and then loosely by DFT, which in a few left the potential's cell as it was.", "In our tests the cohesive energies of 22 transition metals missed by 0.4 eV per atom on average, and a compound carries its elements' errors in proportion.", "The states at the Fermi level are averaged over about 0.1 eV.", "A label such as Zr1 counts that element's sites, in the structure's order.", "The formation energy is relative to ω-Zr (lower in r²SCAN than its usual form), fcc Pd (ferromagnetic in r²SCAN, unlike the real metal; the moments lower that metal by about 10 meV per Pd atom) and tetragonal In."], "values": {"formation_energy_eV_per_atom": -0.717, "energy_above_hull_meV_per_atom": 39, "cohesive_energy_eV_per_atom": 4.94, "band_gap_eV": 0.0, "states_at_fermi_level_per_eV_per_atom": 0.4, "unenhanced_sommerfeld_coefficient_mJ_per_K2_per_mol_of_atoms": 0.94, "density_g_per_cm3": 10.83, "volume_Å3_per_atom": 16.04, "magnetic_order": "none", "dimensions_of_bonding": 3, "is_polar": true, "nearest_neighbours_Å": {"Zr–Pd": 2.77, "Pd–Pd": 2.81, "Pd–In": 2.82}, "neighbours": {"Zr1 and Zr2": "12 Pd at 2.77 to 2.86 Å [cuboctahedron]", "Pd1": "8 Pd (4 at 2.81 and 4 at 2.90 Å) and 4 In at 2.84 Å [cuboctahedron]", "Pd2, Pd3 and Pd4": "8 Pd at 2.81 to 2.84 Å and 4 Zr at 2.84 to 2.86 Å [cuboctahedron]", "Pd5 and Pd6": "2 Zr at 2.77 to 2.78 Å, 8 Pd at 2.81 to 2.90 Å and 2 In at 2.82 to 2.90 Å [cuboctahedron]", "In": "12 Pd (4 at 2.82, 4 at 2.84 and 4 at 2.90 Å) [cuboctahedron]"}, "shortest_distances_of_other_pairs_Å": {"Zr–In": 3.99}, "lowest_mixture_of_other_formulas": [{"formula": "Zr3Pd12In", "space_group": "P4/mmm", "share_of_atoms": 0.667, "formation_energy_eV_per_atom": -0.78, "structure_is_from": "Alexandria"}, {"formula": "ZrPd6In", "space_group": "P4/mmm", "share_of_atoms": 0.333, "formation_energy_eV_per_atom": -0.705, "structure_is_from": "Alexandria"}], "energy_above_that_mixture_meV_per_atom": 38}, "structure": {"cell": {"a": 4.015, "c": 23.887}, "sites": [["Zr", "2a", 0, 0, 0], ["Zr", "2a", 0, 0, 0.1698], ["Pd", "2a", 0, 0, 0.3377], ["Pd", "2a", 0, 0, 0.5026], ["Pd", "2a", 0, 0, 0.6679], ["Pd", "4b", 0, 0.5, 0.0853], ["Pd", "4b", 0, 0.5, 0.2501], ["Pd", "4b", 0, 0.5, 0.4203], ["In", "2a", 0, 0, 0.8329]], "relaxed_in": "r²SCAN", "before_relaxation": {"source": "a calculated one, made by putting other elements into a structure from the Materials Project or the Crystallography Open Database and relaxing it with the learned potential PET-OMat", "space_group": "I4mm", "cell": {"a": 4.042, "c": 24.128}, "sites": [["Zr", "2a", 0, 0, 0], ["Zr", "2a", 0, 0, 0.1695], ["Pd", "2a", 0, 0, 0.3371], ["Pd", "2a", 0, 0, 0.5025], ["Pd", "2a", 0, 0, 0.6668], ["Pd", "4b", 0, 0.5, 0.0846], ["Pd", "4b", 0, 0.5, 0.2491], ["Pd", "4b", 0, 0.5, 0.4204], ["In", "2a", 0, 0, 0.8327]]}}, "notes_on_the_results": {"notes": ["The crystal lies 39 meV per atom above another structure of this formula, one from Alexandria in space group P4/mmm. That structure has a formation energy of −0.756 eV per atom and 16.0 Å³ per atom, and is listed with 12 atoms in its primitive cell. On its own mesh of k-points, that structure's gap is zero in r²SCAN.", "No lower state came from starting with parallel or opposed spins."]}, "run_times": {"relaxation_and_ground_state": ["r²SCAN single point, 12 runs: from 14 s (12 atoms, 200 k-points, light settings) to 5.9 min (24 atoms, 100 k-points, spin-polarised, light settings) on 4 vCPUs, summing to 13 min.", "r²SCAN relaxation (12 atoms, 243 k-points, 5 steps): 43 s on 4 vCPUs (Intel Xeon Platinum 8259CL).", "r²SCAN single point with band energies (12 atoms, 256 k-points, bands at 106 k-points): 15 s on 16 vCPUs (AMD EPYC).", "Together these used 58 vCPU-minutes."]}}